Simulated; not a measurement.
{"material": "amorphous Ge₆₁Ti₃₉ oxide", "nominal_atomic_percent": {"Ge": 20.33, "O": 66.67, "Ti": 13.0}, "how_its_cells_were_made": "The learned potential PET-MAD-S 1.6 cooled 6 melts of about 100 atoms (starting temperature 3200 to 3700 K) at 69 to 82 K/ps, with its pressure corrected to DFT's, to 45% of their starting temperature, and then to 300 K in a few ps. VASP, in r²SCAN+rVV10 without spin, then relaxed each glass's atoms and volume at 0 K. Springs kept the hot anions from pairing. So fast a quench leaves more disorder than a real glass has, and the composition may really crystallise or unmix.", "cell": "Number 4 of 6. One cell's values scatter about the glass's.", "atoms_in_the_cell": {"Ge": 20, "O": 66, "Ti": 13}, "structure": {"method": "A learned potential's quench, last relaxed in r²SCAN+rVV10 by our DFT code.", "cubic_cell_side_angstrom": 11.308, "positions_angstrom": {"Ge": [[5.86, 9.4, 3.88], [1.06, 9.86, 10.35], [3.36, 10.58, 5.69], [6.77, 6.38, 0.98], [4.82, 2.03, 5.52], [1.29, 6.67, 6.7], [9.41, 10.27, 8.77], [7.5, 0.5, 5.51], [4.86, 5.6, 10.08], [3.99, 3.81, 3.24], [9.49, 10.28, 3.82], [5.52, 1.76, 1.2], [10.1, 8.47, 6.25], [5.51, 1.66, 9.4], [7.5, 9.08, 10.86], [8.31, 0.3, 1.29], [6.39, 4.1, 7.43], [2.6, 0.94, 0.86], [4.87, 8.65, 0.98], [9.72, 3.01, 0.28]], "O": [[3.63, 9.63, 7.1], [0.14, 2.03, 4.65], [8.43, 5.78, 4.49], [2.63, 2.62, 0.42], [0.07, 3.54, 0.29], [8.8, 4.14, 1.21], [10.79, 5.15, 2.99], [7.22, 10.32, 4.41], [8.74, 0.56, 8.79], [8.38, 8.96, 9.35], [1.47, 3.65, 9.23], [4.98, 5.01, 4.02], [4.25, 9.96, 4.34], [9.16, 0.44, 4.77], [2.15, 3.6, 6.89], [8.3, 1.96, 6.38], [5.13, 4.91, 8.44], [6.66, 2.47, 8.34], [1.44, 5.87, 5.15], [4.9, 3.38, 6.63], [6.29, 1.58, 4.75], [0.52, 8.64, 0.18], [1.79, 11.09, 5.33], [1.99, 0.88, 2.47], [9.27, 7.06, 6.87], [4.08, 7.12, 9.98], [7.89, 10.76, 11.15], [5.44, 8.63, 8.26], [3.16, 8.79, 0.94], [6.89, 10.88, 6.88], [10.54, 2.44, 7.53], [1.74, 5.87, 0.31], [3.89, 2.15, 8.88], [9.19, 3.02, 9.94], [8.8, 10.23, 2.23], [9.68, 9.93, 7.07], [2.47, 4.47, 2.76], [9.6, 8.72, 4.59], [11.16, 10.65, 3.39], [9.64, 1.4, 1.0], [3.52, 4.5, 10.18], [4.31, 0.51, 1.0], [10.98, 10.42, 9.5], [8.95, 3.14, 3.87], [6.72, 5.34, 6.12], [5.75, 9.04, 10.83], [5.81, 9.55, 2.15], [6.39, 5.38, 10.88], [5.02, 3.25, 1.95], [7.26, 5.66, 2.48], [6.05, 7.73, 4.38], [4.32, 0.6, 6.43], [6.02, 2.29, 10.92], [0.35, 5.65, 7.76], [5.15, 6.95, 1.38], [7.91, 7.66, 0.54], [8.15, 4.3, 7.76], [10.19, 4.3, 5.96], [2.26, 9.07, 9.33], [1.75, 0.02, 10.99], [3.65, 2.44, 4.31], [0.52, 8.22, 6.44], [5.4, 11.26, 9.27], [2.87, 6.87, 7.41], [6.95, 1.16, 1.99], [1.4, 7.28, 2.69]], "Ti": [[1.18, 5.64, 3.4], [8.82, 2.29, 8.32], [8.78, 5.43, 6.31], [3.59, 8.16, 8.51], [0.52, 3.83, 7.61], [0.97, 0.6, 3.91], [9.05, 4.69, 2.96], [1.77, 7.56, 0.95], [6.48, 5.99, 4.31], [9.84, 2.52, 5.35], [1.71, 4.06, 11.09], [5.42, 10.31, 7.73], [3.33, 3.73, 8.35]]}}, "density": {"method": "The volume that VASP's r²SCAN+rVV10 gave after the learned potential's quench.", "known_error": "It was 4% from the measured density (root mean square) in 45 oxide glasses and dense films.", "g_per_cm3": 3.6}, "thermal_conductivity": {"method": "Calculated by the harmonic theory of Allen and Feldman, in r²SCAN+rVV10 without spin, by our plane-wave PAW DFT code. That relaxed the cell's atoms again at its volume, to 0.003 eV/Å, and found its force constants by perturbation theory, at 500 eV and Γ. They were interpolated to 4×4×4 wavevectors, with the long-ranged forces of the Born charges. A mode's diffusivity sums its couplings to the others by the heat flux, and we gave that sum's delta function a Gaussian's standard deviation of 1.1 meV, which is four spacings of the lower half of the modes. The modes have Bose–Einstein statistics, and the structure is frozen at every temperature. Anharmonicity, the long free paths of sound waves, any electrons' heat and a film's interfaces are left out.", "known_error": "It usually reads low, and it failed its check on films. For about 55 bulk oxide glasses at room temperature, it gave a median 0.8 of the measured value, and 0.65 to 1.1 for eight in ten. About a quarter of those were measured as diffusivities, which we multiplied by our own heat capacities. For 19 oxide and nitride films the median was 0.8 too, but that range was 0.5 to 1.6, and it predicted the changes between one laboratory's films no better than assuming none. In–Zn and In–Ga–Zn oxides read 0.45 to 0.75, and no oxide of Hf or Zr could be checked. Other temperatures are nearly unchecked, and the cold values can be much lower still, as Si₃N₄'s was at 100 K.", "at_300_k_w_per_m_k": 0.769, "along_x_y_and_z_at_300_k_w_per_m_k": [0.824, 0.733, 0.749], "by_temperature_w_per_m_k": {"100 K": 0.449, "150 K": 0.581, "200 K": 0.665, "250 K": 0.725, "300 K": 0.769, "400 K": 0.827, "500 K": 0.862, "600 K": 0.884}}, "dielectric_response": {"method": "Perturbation theory in r²SCAN+rVV10 by our DFT code, on a shifted 2×2×2 mesh, with the ions' part from the harmonic modes at Γ. One soft mode can dominate that part in a cell.", "known_error": "These weren't themselves checked against measurements. In 356 oxide cells both constants were a median 2% above those of a method in VASP, whose static constant erred by about 25% against measured oxides. That one was 1.6 to 1.8 times too high for five of nine films with much La or Zr, and only 0.4 to 0.6 of the four highest measured constants, those of Nb₂O₅, SrTa₂O₆, LaLuO₃ and a bismuth borate.", "electronic_dielectric_constant": 3.33, "static_dielectric_constant": 9.29, "mean_born_charges_e": {"Ge": 3.7, "O": -1.99, "Ti": 4.4}}, "run_times": ["r²SCAN+rVV10 relaxation, perturbation theory with a field and Allen–Feldman sums in our DFT code (99 atoms): 644 s on 16 vCPUs (AMD EPYC)."]}